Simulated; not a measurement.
{"formula": "Sc2Pt2SbAs", "space_group": "Pm", "property": "electric field gradients and quadrupole couplings", "method": {"name": "r²SCAN", "program": "dft", "known_error": "In our tests on 74 crystals, 83 quadrupole couplings of various elements lay typically 10% from the measured ones, and within 25% four times in five, though small ones can be far off."}, "notes": ["The gradients are for atoms at rest. Vzz is the tensor's principal value of largest size. A coupling is the size of eQVzz/h, for the isotope's tabulated quadrupole moment Q (Stone, IAEA, INDC(NDS)-0833, 2021). A site's number counts its element's sites in the structure's order.", "Spin–orbit coupling is left out, which can move the gradients at and beside Pt and Sb. In our tests it moved some heavy elements' by next to nothing, and Bi's in Bi₂Se₃ by over half.", "The remaining notes are on the crystal's structure and ground state.", "With spin–orbit coupling a gap in r²SCAN is usually too narrow, so it needn't be nearer the real one than the gap without."], "caution": "Some of these results are doubtful; see the notes after them.", "structure": {"cell": {"a": 10.818, "b": 4.419, "c": 10.82, "beta": 109.51}, "sites": [["Sc", "1a", 0, 0, 0], ["Sc", "1a", 0.2412, 0, 0.7442], ["Sc", "1a", 0.4882, 0, 0.4928], ["Sc", "1a", 0.7365, 0, 0.2499], ["Sc", "1b", 0.1224, 0.5, 0.3723], ["Sc", "1b", 0.3654, 0.5, 0.124], ["Sc", "1b", 0.611, 0.5, 0.8658], ["Sc", "1b", 0.8673, 0.5, 0.6249], ["Pt", "1a", 0.2439, 0, 0.4957], ["Pt", "1a", 0.489, 0, 0.2481], ["Pt", "1a", 0.7413, 0, 0.9964], ["Pt", "1a", 0.9957, 0, 0.7515], ["Pt", "1b", 0.121, 0.5, 0.1237], ["Pt", "1b", 0.3614, 0.5, 0.8678], ["Pt", "1b", 0.6121, 0.5, 0.616], ["Pt", "1b", 0.8632, 0.5, 0.3731], ["Sb", "1a", 0.4894, 0, 0.9955], ["Sb", "1a", 0.7409, 0, 0.7459], ["Sb", "1a", 0.9916, 0, 0.4973], ["Sb", "1b", 0.8664, 0.5, 0.1223], ["As", "1a", 0.2439, 0, 0.2479], ["As", "1b", 0.1186, 0.5, 0.873], ["As", "1b", 0.366, 0.5, 0.6195], ["As", "1b", 0.6145, 0.5, 0.372]], "relaxed_in": "r²SCAN", "starting_structure": "a calculated one from the Open Quantum Materials Database"}, "values": {"sites": {"Sc1": {"Vzz_1e21_V_per_m2": 0.66, "asymmetry": 0.19, "isotope": "45Sc", "quadrupole_coupling_size_MHz": 3.53, "highest_NQR_line_MHz": 0.753}, "Sc2": {"Vzz_1e21_V_per_m2": -0.72, "asymmetry": 0.04, "isotope": "45Sc", "quadrupole_coupling_size_MHz": 3.81, "highest_NQR_line_MHz": 0.816}, "Sc3": {"Vzz_1e21_V_per_m2": 0.34, "asymmetry": 0.97, "isotope": "45Sc", "quadrupole_coupling_size_MHz": 1.8, "highest_NQR_line_MHz": 0.346}, "Sc4": {"Vzz_1e21_V_per_m2": -0.6, "asymmetry": 0.51, "isotope": "45Sc", "quadrupole_coupling_size_MHz": 3.21, "highest_NQR_line_MHz": 0.669}, "Sc5": {"Vzz_1e21_V_per_m2": 0.76, "asymmetry": 0.06, "isotope": "45Sc", "quadrupole_coupling_size_MHz": 4.02, "highest_NQR_line_MHz": 0.86}, "Sc6": {"Vzz_1e21_V_per_m2": 0.46, "asymmetry": 0.27, "isotope": "45Sc", "quadrupole_coupling_size_MHz": 2.46, "highest_NQR_line_MHz": 0.524}, "Sc7": {"Vzz_1e21_V_per_m2": -0.54, "asymmetry": 0.22, "isotope": "45Sc", "quadrupole_coupling_size_MHz": 2.9, "highest_NQR_line_MHz": 0.617}, "Sc8": {"Vzz_1e21_V_per_m2": 0.64, "asymmetry": 0.15, "isotope": "45Sc", "quadrupole_coupling_size_MHz": 3.4, "highest_NQR_line_MHz": 0.726}, "Pt1": {"Vzz_1e21_V_per_m2": null}, "Pt2": {"Vzz_1e21_V_per_m2": null}, "Pt3": {"Vzz_1e21_V_per_m2": null}, "Pt4": {"Vzz_1e21_V_per_m2": null}, "Pt5": {"Vzz_1e21_V_per_m2": null}, "Pt6": {"Vzz_1e21_V_per_m2": null}, "Pt7": {"Vzz_1e21_V_per_m2": null}, "Pt8": {"Vzz_1e21_V_per_m2": null}, "Sb1": {"Vzz_1e21_V_per_m2": 0.46, "asymmetry": 0.8, "isotope": "121Sb", "quadrupole_coupling_size_MHz": 6.02, "highest_NQR_line_MHz": 1.64}, "Sb2": {"Vzz_1e21_V_per_m2": 2.21, "asymmetry": 0.75, "isotope": "121Sb", "quadrupole_coupling_size_MHz": 29.0, "highest_NQR_line_MHz": 8.0}, "Sb3": {"Vzz_1e21_V_per_m2": 1.74, "asymmetry": 0.04, "isotope": "121Sb", "quadrupole_coupling_size_MHz": 22.9, "highest_NQR_line_MHz": 6.86}, "Sb4": {"Vzz_1e21_V_per_m2": 2.21, "asymmetry": 0.74, "isotope": "121Sb", "quadrupole_coupling_size_MHz": 29.0, "highest_NQR_line_MHz": 8.01}, "As1": {"Vzz_1e21_V_per_m2": -0.94, "asymmetry": 0.91, "Vzz_axis": "at 27° to its shortest bond (to Pt)", "isotope": "75As", "quadrupole_coupling_size_MHz": 7.08, "highest_NQR_line_MHz": 3.99}, "As2": {"Vzz_1e21_V_per_m2": -1.32, "asymmetry": 0.56, "Vzz_axis": "towards a neighbouring Pt", "isotope": "75As", "quadrupole_coupling_size_MHz": 9.95, "highest_NQR_line_MHz": 5.23}, "As3": {"Vzz_1e21_V_per_m2": -1.25, "asymmetry": 0.14, "Vzz_axis": "at 42° to its shortest bond (to Pt)", "isotope": "75As", "quadrupole_coupling_size_MHz": 9.43, "highest_NQR_line_MHz": 4.73}, "As4": {"Vzz_1e21_V_per_m2": -1.47, "asymmetry": 0.31, "Vzz_axis": "towards a neighbouring Pt", "isotope": "75As", "quadrupole_coupling_size_MHz": 11.0, "highest_NQR_line_MHz": 5.6}}}, "ground_state": {"method": "r²SCAN", "program": "dft", "energy_above_hull_meV_per_atom": 23, "magnetic_order": "none"}, "notes_on_the_results": {"notes": ["In 10²¹ V/m², Vzz comes out as −3.13 (asymmetry 0.13) at Pt1, −3.39 (asymmetry 0.81) at Pt2, +2.24 (asymmetry 0.68) at Pt3, −3.15 (asymmetry 0.85) at Pt4, −4.33 (asymmetry 0.23) at Pt5, +5.5 (asymmetry 0.24) at Pt6, +2.6 (asymmetry 0.21) at Pt7 and +5.31 (asymmetry 0.13) at Pt8. That isn't given as a value, since it's what is left of large parts that cancel, on which our codes have disagreed.", "By Löwdin's projections, As2's p orbital along the axis of Vzz holds 1.31 electrons, and the two across it 1.30 each on average; As3's p orbital along the axis of Vzz holds 1.31 electrons, and the two across it 1.30 each on average; As4's p orbital along the axis of Vzz holds 1.31 electrons, and the two across it 1.30 each on average. These counts move charge from anions to cations, so they compare only between sites with like neighbours, and to about 0.03 electron. In our tests an imbalance of under 0.2 electron followed the gradient poorly.", "Where the asymmetry is near 1, Vzz's sign and axis say little.", "The remaining notes are on the crystal's structure and ground state.", "Without spin–orbit coupling, a narrow gap in r²SCAN of a compound of Sb, Te, Hg or Tl can be too wide as well as too narrow."]}, "run_times": {"this_property": ["r²SCAN single point with electric field gradients (24 atoms, 84 k-points): 30 s on 16 vCPUs (AMD EPYC).", "r²SCAN single point (24 atoms, 84 k-points): 53 s on 16 vCPUs (AMD EPYC).", "Together these used 22 vCPU-minutes."]}}